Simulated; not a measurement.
{"formula": "SnSb4Se7", "space_group": "P-3m1", "property": "Raman spectrum", "method": {"name": "harmonic modes at Γ, from force constants by displacements in r²SCAN+rVV10, and Raman tensors by perturbation theory in r²SCAN, with Placzek's formula for a powder's areas at 532 nm and 300 K, off resonance", "program": "The DFT code, with our own scripts for the modes, their symmetries and their areas", "known_error": "In our tests on 40 insulators, half of 110 measured Raman lines were met within 1.4%, and nine in ten within 7%."}, "notes": ["Strongest means of largest area. Widths aren't calculated, and a narrow line may stand taller.", "Only a few kinds of bond are examined in naming a mode's motion, so it may also stretch others.", "The values leave out spin–orbit coupling.", "The remaining notes are on the crystal's structure and ground state.", "The ground state's two gaps alone don't show whether spin–orbit coupling has inverted the bands."], "caution": "Some of these results are doubtful; see the notes after them.", "structure": {"cell": {"a": 4.059, "c": 22.803}, "sites": [["Sn", "1a", 0, 0, 0], ["Sb", "2d", "1/3", "2/3", 0.1619], ["Sb", "2d", "1/3", "2/3", 0.4182], ["Se", "1b", 0, 0, 0.5], ["Se", "2c", 0, 0, 0.2283], ["Se", "2d", "1/3", "2/3", 0.649], ["Se", "2d", "1/3", "2/3", 0.9211]], "relaxed_in": "r²SCAN+rVV10", "starting_structure": "a calculated one from the Alexandria database"}, "values": {"lines_allowed_by_symmetry": 10, "strongest_line_cm-1": null, "strongest_line_percent_of_area": null, "strongest_line_efficiency_1e-9_per_cm_per_sr": null, "total_efficiency_1e-9_per_cm_per_sr": null, "lines": [{"frequency_cm-1": 34, "symmetry": "Eg", "area_percent_of_strongest": null, "kinetic_energy_and_motion": "Sb 73%, Se 27%"}, {"frequency_cm-1": 49, "symmetry": "Eg", "area_percent_of_strongest": null, "kinetic_energy_and_motion": "Sb 77%, Se 23%"}, {"frequency_cm-1": 58, "symmetry": "A1g", "area_percent_of_strongest": null, "kinetic_energy_and_motion": "Sb 51%, Se 49%"}, {"frequency_cm-1": 83, "symmetry": "A1g", "area_percent_of_strongest": null, "kinetic_energy_and_motion": "Sb 51%, Se 49%"}, {"frequency_cm-1": 106, "symmetry": "Eg", "area_percent_of_strongest": null, "kinetic_energy_and_motion": "Se 76%, Sb 24%; stretches Sb–Se"}, {"frequency_cm-1": 130, "symmetry": "Eg", "area_percent_of_strongest": null, "kinetic_energy_and_motion": "Se 83%, Sb 17%; stretches Sb–Se"}, {"frequency_cm-1": 134, "symmetry": "Eg", "area_percent_of_strongest": null, "kinetic_energy_and_motion": "Se 91%"}, {"frequency_cm-1": 150, "symmetry": "A1g", "area_percent_of_strongest": null, "kinetic_energy_and_motion": "Se 100%"}, {"frequency_cm-1": 202, "symmetry": "A1g", "area_percent_of_strongest": null, "kinetic_energy_and_motion": "Se 51%, Sb 49%; stretches Sb–Se"}, {"frequency_cm-1": 206, "symmetry": "A1g", "area_percent_of_strongest": null, "kinetic_energy_and_motion": "Se 51%, Sb 49%; stretches Sb–Se"}], "optical_modes_by_where_symmetry_allows_them": {"Raman": "5A1g + 5Eg", "infrared": "6A2u + 6Eu"}, "mean_electronic_permittivity": null}, "ground_state": {"method": "r²SCAN+rVV10", "program": "dft", "energy_above_hull_meV_per_atom": 22, "magnetic_order": "none"}, "notes_on_the_results": {"notes": ["In r²SCAN+rVV10 the crystal has almost no gap, so any laser would be in resonance.", "In r²SCAN+rVV10 the least direct gap is only 0.18 eV, under our limit of 0.7 eV, below which a response of third order depends strongly on the gap, and may not be converged. So the lines' areas, the permittivity and any longitudinal frequency are unsettled, and nothing that rests on them counts as a value.", "Its lines under 50 cm⁻¹ aren't counted among the strongest, in the shares or in the efficiencies. They lie close to the laser's own line, and their areas go nearly as the inverse square of an unsure frequency. As calculated, and in percent of the strongest line above 50 cm⁻¹, those areas are 18 at 34 and 15 at 49 cm⁻¹.", "By the unsettled areas, the line of largest area above 50 cm⁻¹, at 134 cm⁻¹ and of symmetry Eg, has an efficiency of 432175 × 10⁻⁹ per cm and steradian, and 39% of the area of all the lines above 50 cm⁻¹. Together, they have 1117398 × 10⁻⁹ per cm and steradian.", "For the three strongest lines above 50 cm⁻¹ by the unsettled areas, the sites with at least 15% of the kinetic energy are: Se2 (38%), Se4 (32%) and Se3 (21%) in the Eg line at 134 cm⁻¹; Se4 (83%) and Se2 (17%) in the A1g line at 150 cm⁻¹; Sb1 (49%) and Se2 (45%) in the A1g line at 202 cm⁻¹. An element's sites are numbered in the structure's order.", "With a least direct gap of only 0.18 eV in r²SCAN+rVV10, the Raman strengths are rough, and in our test a gap of 1.2 eV gave ZnO the wrong strongest line. They grow fast as a gap narrows, so any error in the gap shows in them, and a laser of 2.33 eV that is near the real gap, or above it, gives other strengths, by resonance.", "The lowest frequency is too near zero to tell whether the crystal would distort, since for such a vibration a real one under 20 cm⁻¹ can't be told from an imaginary one.", "A separate calculation of its harmonic spectrum, by frozen waves, found no imaginary mode at its own wavevectors.", "The remaining notes are on the crystal's structure and ground state.", "Another structure of this formula, one built by analogy with a form of SnSb₄S₇, in space group P2_1/m, lies 14 meV per atom below the crystal.", "In r²SCAN+rVV10, a gap as narrow as this crystal's is often half the real one, or less."]}, "run_times": {"this_property": ["r²SCAN+rVV10 finite-difference Γ-point phonons with their ground state, 2 runs (12 atoms): 65 s (144 k-points) and 3.2 min (576 k-points) on 16 vCPUs (AMD EPYC).", "r²SCAN DFPT Raman tensors and χ⁽²⁾ with their ground state (12 atoms, 36 k-points, 867-point k-mesh for the density and further k-points of its own for the field's response): 78 min on 16 vCPUs (Intel Xeon).", "Together these used 22 vCPU-hours."]}}